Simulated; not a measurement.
{"formula": "LaGa(PO4)2", "space_group": "P-3", "property": "electric field gradients and quadrupole couplings", "method": {"name": "r²SCAN", "program": "dft", "known_error": "In our tests on 74 crystals, 83 quadrupole couplings of various elements lay typically 10% from the measured ones, and within 25% four times in five, though small ones can be far off."}, "notes": ["The gradients are for atoms at rest. Vzz is the tensor's principal value of largest size. A coupling is the size of eQVzz/h, for the isotope's tabulated quadrupole moment Q (Stone, IAEA, INDC(NDS)-0833, 2021). A site's number counts its element's sites in the structure's order.", "The remaining notes are on the crystal's structure and ground state.", "The gap in r²SCAN is typically 20 to 30% too narrow, by our tests."], "values": {"sites": {"La": {"Vzz_1e21_V_per_m2": -8.46, "asymmetry": 0.0, "isotope": "139La", "quadrupole_coupling_size_MHz": 42.1, "highest_NQR_line_MHz": 9.03}, "Ga": {"Vzz_1e21_V_per_m2": -1.87, "asymmetry": 0.0, "Vzz_axis": "along c", "isotope": "69Ga", "quadrupole_coupling_size_MHz": 7.75, "highest_NQR_line_MHz": 3.87}, "P": {"Vzz_1e21_V_per_m2": -0.68, "asymmetry": 0.0}, "O1": {"Vzz_1e21_V_per_m2": 6.54, "asymmetry": 0.0, "isotope": "17O", "quadrupole_coupling_size_MHz": 4.05, "highest_NQR_line_MHz": 1.22}, "O2": {"Vzz_1e21_V_per_m2": 9.41, "asymmetry": 0.36, "isotope": "17O", "quadrupole_coupling_size_MHz": 5.83, "highest_NQR_line_MHz": 1.71}}}, "structure": {"cell": {"a": 4.87, "c": 6.907}, "sites": [["La", "1a", 0, 0, 0], ["Ga", "1b", 0, 0, 0.5], ["P", "2d", "1/3", "2/3", 0.255], ["O", "2d", "1/3", "2/3", 0.0326], ["O", "6g", 0.0729, 0.3366, 0.3197]], "relaxed_in": "r²SCAN", "starting_structure": "a calculated one from the Alexandria database"}, "ground_state": {"method": "r²SCAN", "program": "dft", "energy_above_hull_meV_per_atom": 40, "magnetic_order": "none"}, "notes_on_the_results": {"notes": ["By Löwdin's projections, Ga's p orbital along the axis of Vzz holds 0.45 electrons, and the two across it 0.41 each on average. These counts move charge from anions to cations, so they compare only between sites with like neighbours, and to about 0.03 electron. In our tests an imbalance of under 0.2 electron followed the gradient poorly."]}, "run_times": {"this_property": ["r²SCAN single point with electric field gradients (12 atoms, 288 k-points): 12 s on 4 vCPUs (AMD EPYC).", "r²SCAN single point (12 atoms, 288 k-points): 12 s on 4 vCPUs (AMD EPYC).", "Together these used 96 vCPU-seconds."]}}